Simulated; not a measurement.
{"formula": "Sr2ZnAs2", "space_group": "Cmc2_1", "property": "phonon spectrum", "method": {"name": "harmonic phonons by finite displacements in r²SCAN+rVV10", "program": "The DFT code for the forces and phonopy 4.13 for the interpolation, with our own scripts for the force constants and sums", "known_error": "In our tests of r²SCAN on insulators without moments, the highest optical frequency at Γ, without any longitudinal shift, was typically 1.3% from the measured one (91 crystals) and the entropy at 298 K 1.2% (62), with nine in ten within about 6 and 4%, but one soft polar mode was 30% too low."}, "notes": ["The force constants are from frozen waves at 6 distinct wavevectors, on a superlattice that is at least 8 Å across.", "The LO–TO splitting is from Born charges and ε∞ found by perturbation theory with r²SCAN.", "The optical frequencies at Γ are without the shift of the longitudinal modes.", "On a superlattice under 10 Å across the displacements may be off by 5% or more, since it has few of the long waves on which they rest.", "The sums over the modes are given whether or not the crystal survives to each temperature, and leave out anharmonicity and thermal expansion.", "An instability between the calculated wavevectors could be missed, as could a weak one to a uniform strain.", "The Debye temperature is that of a Debye spectrum with the same mean frequency, and can lie far from the usual one, which rests on the sound waves.", "The dispersion's lines are in the reciprocal axes of the conventional cell, and run from Γ up to the wave that doubles the primitive cell. A point with * is interpolated, which is least sure for the lowest branches, and can make a real mode imaginary. At ζ = 0 the longitudinal modes have their shift for that direction. On a superlattice under 10 Å across, a low mode with * can be off by half or more, as one was in our test of HfVGe.", "Wavevectors q are in the reciprocal axes of the conventional cell. After ≡ comes the shortest equivalent one."], "caution": "The crystal's structure or ground state is in some doubt; see the notes after the results.", "values": {"has_imaginary_modes": false, "highest_frequency_cm-1": 223, "optical_frequencies_at_gamma_cm-1": [73, 73, 76, 79, 90, 90, 99, 102, 103, 118, 120, 126, 135, 137, 148, 149, 152, 161, 162, 166, 169, 172, 178, 187, 189, 189, 195], "highest_longitudinal_frequency_at_gamma_cm-1": 223, "frequencies_at_zone_boundary_cm-1": {"q = (1, 0, 0) ≡ (0, 1, 0)": [37, 48, 55, 62, 65, 70, 80, 85, 90, 96, 102, 109, 109, 122, 123, 133, 136, 149, 156, 160, 165, 165, 167, 172, 174, 179, 188, 190, 198, 207], "q = (1, 0, 1/2) ≡ (0, 1, 1/2)": [39, 39, 64, 64, 68, 68, 86, 86, 91, 91, 106, 106, 121, 121, 123, 123, 132, 132, 153, 153, 160, 160, 177, 177, 188, 188, 189, 189, 199, 199], "q = (0, 0, 1/2)": [39, 39, 55, 55, 57, 57, 86, 86, 96, 96, 106, 106, 118, 118, 120, 120, 140, 140, 161, 161, 162, 162, 169, 169, 189, 189, 190, 190, 198, 198], "q = (1/2, 1/2, 1/2)": [51, 51, 71, 71, 90, 90, 97, 97, 102, 102, 117, 117, 121, 121, 130, 130, 141, 141, 153, 153, 169, 169, 171, 171, 182, 182, 188, 188, 192, 192], "q = (1/2, 1/2, 0)": [65, 73, 78, 79, 83, 87, 96, 99, 103, 106, 110, 117, 124, 124, 127, 130, 132, 137, 144, 153, 163, 165, 176, 176, 179, 180, 185, 186, 196, 201]}, "dispersion_cm-1": {"(ζ, 0, 0)": {"ζ = 0": [0, 0, 0, 73, 73, 76, 79, 90, 90, 99, 102, 103, 118, 120, 126, 135, 137, 148, 149, 152, 161, 162, 166, 172, 178, 181, 187, 189, 195, 223], "ζ = 1/2*": [65, 75, 77, 80, 81, 87, 90, 100, 104, 108, 114, 115, 123, 124, 125, 129, 131, 136, 145, 153, 164, 165, 176, 177, 179, 180, 182, 187, 198, 199], "ζ = 1": [37, 48, 55, 62, 65, 70, 80, 85, 90, 96, 102, 109, 109, 122, 123, 133, 136, 149, 156, 160, 165, 165, 167, 172, 174, 179, 188, 190, 198, 207]}, "(0, ζ, 0)": {"ζ = 0": [0, 0, 0, 73, 75, 76, 79, 90, 90, 99, 102, 103, 118, 121, 126, 137, 148, 149, 150, 153, 162, 165, 166, 169, 176, 184, 189, 189, 195, 206], "ζ = 1/2*": [23, 28, 38, 65, 74, 75, 81, 83, 90, 97, 106, 107, 115, 119, 126, 132, 142, 148, 155, 157, 163, 166, 168, 169, 175, 181, 188, 190, 197, 206], "ζ = 1": [37, 48, 55, 62, 65, 70, 80, 85, 90, 96, 102, 109, 109, 122, 123, 133, 136, 149, 156, 160, 165, 165, 167, 172, 174, 179, 188, 190, 198, 207]}, "(0, 0, ζ)": {"ζ = 0": [0, 0, 0, 73, 76, 76, 80, 90, 90, 101, 102, 103, 118, 120, 126, 135, 139, 148, 150, 152, 161, 166, 169, 172, 178, 187, 189, 189, 194, 204], "ζ = 1/4*": [23, 30, 37, 64, 65, 71, 75, 92, 95, 95, 101, 107, 118, 122, 123, 135, 138, 142, 153, 153, 165, 167, 167, 168, 184, 189, 189, 191, 193, 202], "ζ = 1/2": [39, 39, 55, 55, 57, 57, 86, 86, 96, 96, 106, 106, 118, 118, 120, 120, 140, 140, 161, 161, 162, 162, 169, 169, 189, 189, 190, 190, 198, 198]}}, "density_of_states": {"bin_width_cm-1": 20, "percent_of_modes": [0, 2, 5, 10, 13, 13, 14, 12, 16, 14, 3, 0]}, "mean_frequency_cm-1": 129, "mean_frequency_by_element_cm-1": {"Sr": 118, "Zn": 123, "As": 143}, "debye_temperature_of_the_mean_frequency_K": 248, "widest_gap_cm-1": 0, "zero_point_energy_meV_per_atom": 24.0, "vibrational_free_energy_meV_per_atom": {"50 K": 23, "100 K": 18, "200 K": -6, "298 K": -41, "600 K": -193, "1000 K": -454}, "vibrational_entropy_J_per_K_mol_atoms": {"50 K": 5.0, "100 K": 15.0, "200 K": 29.6, "298 K": 39.1, "600 K": 56.2, "1000 K": 68.9}, "isochoric_heat_capacity_J_per_K_mol_atoms": {"50 K": 9.8, "100 K": 18.6, "200 K": 23.1, "298 K": 24.1, "600 K": 24.7, "1000 K": 24.9}, "isochoric_specific_heat_at_298_K_J_per_g_K": 0.308, "mean_on_site_force_constant_N_per_m": {"Sr": 82, "Zn": 67, "As": 99}, "rms_displacement_along_one_axis_at_298_K_Å": {"Sr": 0.104, "Zn": 0.116, "As": 0.095}, "rms_displacement_along_one_axis_at_0_K_Å": {"Sr": 0.044, "Zn": 0.05, "As": 0.043}, "rms_displacement_by_axis_at_298_K_Å": {"Sr": {"a": 0.096, "b": 0.105, "c": 0.109}, "Zn": {"a": 0.094, "b": 0.121, "c": 0.13}, "As": {"a": 0.084, "b": 0.096, "c": 0.103}}}, "structure": {"cell": {"a": 4.323, "b": 16.443, "c": 7.539}, "sites": [["Sr", "4a", 0, 0.0326, 0], ["Sr", "4a", 0, 0.2065, 0.3288], ["Zn", "4a", 0, 0.4075, 0.1462], ["As", "4a", 0, 0.1659, 0.7259], ["As", "4a", 0, 0.4372, 0.7949]], "relaxed_in": "r²SCAN+rVV10", "starting_structure": "a calculated one from the Open Quantum Materials Database"}, "ground_state": {"method": "r²SCAN+rVV10", "program": "dft", "energy_above_hull_meV_per_atom": 5, "magnetic_order": "none"}, "notes_on_the_results": {"notes": ["The zone's boundary is listed only where a wave doubles the cell. The softest mode there has 38% of its kinetic energy on As, 36% on Sr and 26% on Zn, and moves the atoms mostly along c.", "The spectrum has no gap wider than 6 cm⁻¹.", "The remaining notes are on the crystal's structure and ground state.", "The crystal lies 5 meV per atom above another structure of this formula, one built by analogy with a form of Ba₂ZnAs₂, in space group Ibam.", "At its size, the gap in r²SCAN+rVV10 is typically 20 to 40% too narrow, by our tests, and can be under half the real one."]}, "run_times": {"this_property": ["r²SCAN+rVV10 single point, 81 runs: from 20 s (10 atoms, 256 k-points) to 70 s (20 atoms, 128 k-points) on 16 vCPUs (AMD EPYC), summing to 60 min.", "r²SCAN DFPT permittivity and Born charges with their ground state (10 atoms, 80 k-points, 270-point k-mesh for the density and further k-points of its own for the field's response): 2.1 min on 16 vCPUs (AMD EPYC).", "phonopy, phonon spectrum and thermal properties from given force constants (10 atoms): 3 s on 4 vCPUs (AMD EPYC).", "phonopy, phonon density of states from given force constants (10 atoms): 3 s on 4 vCPUs (AMD EPYC).", "phonopy, phonon dispersion from given force constants (10 atoms): 2 s on 4 vCPUs (AMD EPYC).", "Together these used 16 vCPU-hours."]}}